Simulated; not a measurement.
{"formula": "Pd3Pt4Al2", "space_group": "C2/m", "property": "plasma frequency and Fermi velocity", "method": {"name": "r²SCAN", "program": "The DFT code and BoltzTraP2 26.3.1", "known_error": "In our tests on 28 metals, its plasma frequencies missed the measured ones by 13% in the median and were mostly too high, most of all in the magnets Fe and FeSn, at 1.7 and 2.6 times the measured."}, "notes": ["BoltzTraP2 interpolated the bands from 3588 irreducible k-points. The sums over the Fermi surface are at 300 K, without spin–orbit coupling. The plasma frequency is Drude's, unscreened. All electrons are taken to have one mean free path λ, which isn't calculated. Correlations that make electrons heavier are left out."], "values": {"plasma_frequency_eV": 4.2, "rms_fermi_velocity_1e5_m_per_s": 4.31, "resistivity_times_mean_free_path_1e-16_ohm_m2": 13.3, "lowest_plasma_frequency_eV": 3.73, "highest_plasma_frequency_eV": 4.87, "resistivity_times_mean_free_path_along_best_axis_1e-16_ohm_m2": 10.8, "resistivity_times_mean_free_path_along_worst_axis_1e-16_ohm_m2": 15.4}, "structure": {"cell": {"a": 8.55, "b": 3.966, "c": 8.173, "beta": 106.81}, "sites": [["Pd", "2a", 0, 0, 0], ["Pd", "4i", 0.3338, 0, 0.4525], ["Pt", "4i", 0.0037, 0, 0.6704], ["Pt", "4i", 0.3335, 0, 0.1107], ["Al", "4i", 0.3336, 0, 0.781]], "relaxed_in": "r²SCAN", "starting_structure": "a calculated one from the Alexandria database"}, "ground_state": {"method": "r²SCAN", "program": "dft", "energy_above_hull_meV_per_atom": 54, "magnetic_order": "none"}, "notes_on_the_results": {"notes": ["The plasma frequency is 4.87 eV at 15° from [10−1], 3.90 at 18° from [101] and 3.73 along b, with a root mean square of 4.20. On their own k-mesh, these sums have 0.54 states per eV and atom at the Fermi level.", "The resistivity times λ is 10.8 × 10⁻¹⁶ Ω m² at 19° from a, 14.8 along b and 15.4 at 19° from the normal to the ab plane, with a harmonic mean of 13.3."]}, "run_times": {"this_property": ["r²SCAN single point with band energies, 9 runs (9 atoms, 320 k-points): from 11 s (bands at 164 k-points) to 27 s (bands at 1,214 k-points) on 16 vCPUs (AMD EPYC), summing to 2.7 min.", "BoltzTraP2, band interpolation and Boltzmann transport, 3 runs (9 atoms, 6 bands): from 8 s (164 irreducible k-points) to 14 s (1,214 irreducible k-points) on 4 vCPUs (AMD EPYC), summing to 33 s.", "BoltzTraP2, band interpolation and Boltzmann transport (9 atoms, 6 bands, 3,588 irreducible k-points): 30 s on 32 vCPUs (AMD EPYC).", "Together these used 61 vCPU-minutes."]}}